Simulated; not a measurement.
{"formula": "Mg2SeS", "space_group": "R-3m", "property": "point defect", "of": {"defect": "N on Se's site"}, "method": {"name": "HSE06 supercell at one k-point, with the atoms held where r²SCAN left them after a search in PBEsol, and corrected for its size", "program": "VASP 6.6.1, with our DFT code for the band gap and the permittivities, and pydefect 0.10.1 for the correction", "known_error": "Only two deep acceptors' levels were checked, which were 0.06 and 0.13 eV deeper than measured; it binds localised holes less deeply than our study in r²SCAN, by up to 2 eV in the widest gaps."}, "notes": ["Charges from +1 to −1 were calculated, in a supercell of 48 atoms whose images lie 10.0 Å apart. There, at one mean-value k-point, away from Γ, VASP relaxed nine defect structures with PBEsol, and then, with r²SCAN, the best at each charge that the defect held. A relaxation stops, often at its first step in the second functional, once it is predicted to gain under 4 meV more in the first or 8 meV in the second, and that gain is counted. One that runs out of steps may have up to 50 meV left. The size correction (after Kumagai and Oba) uses a static permittivity of 15.9 to 16.1 by axis.", "Only the nearest neighbours are listed, so longer bonds may be left out.", "The remaining notes are on the crystal's structure and ground state.", "The gap in r²SCAN is typically 20 to 30% too narrow, by our tests."], "caution": "Some of these results are doubtful; see the notes after them.", "values": {"host_band_gap_eV": 2.89, "stable_charges": [0, -1], "further_charges_may_be_stable": true, "transition_levels": [{"charges": "0/-1", "above_valence_band_eV": 0.04, "below_conduction_band_eV": 2.85, "kind": "shallow acceptor"}]}, "structure": {"cell": {"a": 3.775, "c": 18.497}, "sites": [["Mg", "6c", 0, 0, 0.2469], ["Se", "3a", 0, 0, 0], ["S", "3b", 0, 0, 0.5]], "relaxed_in": "r²SCAN", "starting_structure": "a calculated one from the Alexandria database"}, "ground_state": {"method": "r²SCAN", "program": "our DFT code", "energy_above_hull_meV_per_atom": 19, "magnetic_order": "none"}, "notes_on_the_results": {"notes": ["VASP then ran HSE06 on two of the defect's structures and on the perfect cell, with the atoms held. Those are the states that were stable in r²SCAN or might become so, and the hybrid hasn't tested any other charge. The valence-band top is the perfect cell's highest level, moved by r²SCAN's step from its k-point to the true top, and the gap of 2.9 eV is HSE06's by our DFT code.", "As the Fermi level rises through the gap, the defect's charge goes from 0 to −1. (0/−1) is shallow: no deeper state of its hole was found, and a hydrogen-like model with a calculated band mass of 0.82 free-electron masses binds it by roughly 0.043 eV. No positive state was found to be stable in the gap (but no starting structure put a second hole into the first one's distortion).", "Counting from the valence-band top, the study from r²SCAN's energies, in the same gap, has (0/−1) at 0.14 eV. That study's energy at a charge of 0 isn't plain r²SCAN's, whose self-interaction tends to spread a carrier. The trapped hole's energy is taken from its orbital, as calculated in the same structure without that carrier.", "At a charge of −1, it has 6 Mg at 2.21 to 2.24 Å, where Se had 6 Mg at 2.70 Å.", "A shallow level's depth isn't the hybrid's own, since the model takes its mass and permittivity from the study in r²SCAN. HSE06 often makes so wide a gap too narrow, by a few tenths of an eV or, in the widest, by over 2 eV, so levels may lie further from one edge or both than is given, and one just inside the true gap may be missed."]}, "run_times": {"this_property": ["Our DFT code, r²SCAN single point (4 atoms, 108 k-points): 4 s on 4 vCPUs (Intel Xeon).", "Our DFT code, HSE06 single point (4 atoms, 108 k-points): 10 s on 16 vCPUs (Intel Xeon).", "Our DFT code, r²SCAN single point with band energies (4 atoms, 256 k-points, bands at 4 k-points): 6 s on 4 vCPUs (Intel Xeon).", "Our DFT code, r²SCAN DFPT Γ-point phonons, permittivity and Born charges with their ground state (4 atoms, 108 k-points, further k-points of its own for the field's response): 18 s on 4 vCPUs (AMD EPYC).", "pydefect, finite-size charge corrections, 16 runs: 2 to 3 s each on 4 vCPUs (AMD EPYC), summing to 42 s.", "Its runs, timed or not, include those on the perfect crystal, and the semilocal search for the defect's structures."]}}